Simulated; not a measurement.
{"formula": "KMgF3", "space_group": "Pm-3m", "property": "the optical frequencies, with the atoms that move in each", "method": {"name": "lattice dynamics at Γ, starting from the crystal as relaxed in PBE", "program": "our DFT code", "run_in": "PBE", "as_run": ["Our DFT code calculated the vibrations at Γ by perturbation theory in PBE, for the relaxed crystal."], "in_general": "The harmonic frequencies at the zone centre of the primitive cell are calculated in the ground state's own method and magnetic order, for a metal or an insulator. They leave out the longitudinal shift, anharmonicity and the rest of the zone, so they can't show that a crystal is stable. Against 15 or more crystals' measurements, r²SCAN's and HSE06's highest frequency was typically 2 or 3% off, more if soft. Our DFT code gives the force constants, or VASP the forces on displaced atoms, from which our own scripts take them. The scripts impose the crystal's symmetry and the acoustic sum rule, and find the modes."}, "notes": ["Our DFT code calculated the vibrations at Γ by perturbation theory in PBE, for the relaxed crystal."], "structure": {"cell": {"a": 4.054}, "sites": [["K", "1a", 0, 0, 0], ["Mg", "1b", 0.5, 0.5, 0.5], ["F", "3c", 0, 0.5, 0.5]], "relaxed_in": "PBE", "starting_structure": "a measured one from the Crystallography Open Database"}, "values": {"lowest_optical_vibration_at_Γ_in_cm⁻¹": 139, "highest_vibration_at_Γ_without_the_longitudinal_shift_in_cm⁻¹": 420}, "notes_on_the_results": {"notes": ["Optical vibrations at Γ in cm⁻¹, each with the element that has the largest share of its kinetic energy: 139 (×3, 67% K), 180 (×3, 100% F), 280 (×3, 51% F), 420 (×3, 74% F). In a polar crystal these are the transverse frequencies.", "Each element's frequency in cm⁻¹, if one of its atoms moved in every primitive cell, all in step, with the other atoms held, as a root mean square over sites and directions: K 116, Mg 292 and F 263. The root mean square of all the frequencies at Γ, with the three acoustic ones as zero, is 248 cm⁻¹."]}, "run_times": {"this_calculation": ["Our DFT code, PBE DFPT Γ-point phonons with their ground state (5 atoms, 128 k-points): 33 s on 4 vCPUs (Intel Xeon)."]}}